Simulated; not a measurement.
{"formula": "ZnGa2Se2S2", "space_group": "C2", "property": "dielectric response", "method": {"name": "r²SCAN perturbation theory, at 0 K", "program": "dft", "known_error": "In our tests against measurements, in r²SCAN, electronic permittivities of main-group and closed-shell compounds were typically 4% too high (65 crystals), and static ones under 20 were 4% off (85, mostly measured at room temperature)."}, "notes": ["The indices and the reflectance, at normal incidence, hold well below the gap and above the vibrations, and the polarisability is by Clausius and Mossotti's relation. A single permittivity is a mean over directions, and the single index and the reflectance follow from the mean electronic permittivity. The principal indices are listed lowest first, and the birefringence is their spread.", "Tensors have x along a and y in the plane of a and b, and a Born tensor is that of the atom at its site's listed position, with a row for each direction of the field. An element's sites are numbered in the structure's order.", "The listed frequencies are harmonic, at Γ and transverse, with each degenerate set given once. Stability away from Γ wasn't calculated.", "The static permittivity is for a cell that keeps its shape, so it leaves out any part from a piezoelectric strain.", "The remaining notes are on the crystal's structure and ground state.", "The gap in r²SCAN is typically 20 to 30% too narrow, by our tests."], "caution": "Some of these results are doubtful; see the notes after them.", "values": {"static_permittivity": 9.22, "electronic_permittivity": 6.11, "ionic_permittivity": 3.11, "refractive_index": 2.47, "principal_refractive_indices": [2.467, 2.472, 2.478], "birefringence": 0.012, "reflectance_below_the_gap": 0.18, "electronic_polarisability_Å3_per_formula_unit": 23.8, "static_permittivity_tensor": [[8.85, 0, -0.05], [0, 9.47, 0], [-0.05, 0, 9.34]], "electronic_permittivity_tensor": [[6.09, 0, -0.01], [0, 6.14, 0], [-0.01, 0, 6.11]], "born_charges_e": [{"site": "Zn", "mean": 2.05, "tensor": [[2.15, 0, -0.26], [0, 1.77, 0], [0.37, 0, 2.23]]}, {"site": "Ga1", "mean": 2.65, "tensor": [[2.66, 0, 0.49], [0, 2.53, 0], [-0.61, 0, 2.77]]}, {"site": "Ga2", "mean": 2.64, "tensor": [[2.41, 0, -0.19], [0, 3.14, 0], [0.2, 0, 2.38]]}, {"site": "Se", "mean": -1.67, "tensor": [[-1.28, 0.68, -0.13], [0.49, -1.66, 0.06], [-0.12, 0.1, -2.09]]}, {"site": "S", "mean": -2.0, "tensor": [[-2.33, -0.15, 0.1], [-0.12, -2.06, 0.62], [0.13, 0.54, -1.6]]}], "infrared_active_frequencies_cm-1": [88, 100, 101, 114, 133, 137, 191, 195, 209, 234, 241, 252, 259, 263, 318, 322, 339, 343], "permittivity_that_each_adds": [0.11, 0.01, 0.12, 0.04, 0.02, 0.27, 0.09, 0.33, 0.13, 0.21, 0.41, 0.19, 0.19, 0.06, 0.38, 0.18, 0.21, 0.16], "other_optical_frequencies_cm-1": [], "highest_polar_longitudinal_frequency_cm-1": 367}, "structure": {"cell": {"a": 7.623, "b": 10.638, "c": 5.431, "beta": 134.11}, "sites": [["Zn", "2a", 0, 0, 0], ["Ga", "2a", 0, 0.4975, 0], ["Ga", "2b", 0, 0.7401, 0.5], ["Se", "4c", 0.2324, 0.3619, 0.4951], ["S", "4c", 0.2434, 0.6241, -0.0026]], "relaxed_in": "r²SCAN", "starting_structure": "a calculated one from the Open Quantum Materials Database"}, "ground_state": {"method": "r²SCAN", "program": "dft", "energy_above_hull_meV_per_atom": 6, "magnetic_order": "none"}, "notes_on_the_results": {"notes": ["The k-mesh may be coarse for the vibrations. It wasn't refined further, since a small error in their forces would change the static permittivity by under 4%.", "Of the 3.11 that the ions add to the mean permittivity, 0.41 comes from the vibration at 241 cm⁻¹ (kinetic energy 55% Ga and 45% Se), 0.38 from that at 318 cm⁻¹ (68% S and 30% Ga) and 0.33 from that at 195 cm⁻¹ (52% Zn and 42% Se). The lowest vibration that adds 0.1 or more is at 88 cm⁻¹ (41% Se, 33% Zn and 17% Ga), and adds 0.11. The polar vibrations' mean frequency, weighted by what each adds and taken over inverse squares, is 191 cm⁻¹.", "The lowest optical vibration's kinetic energy is 41% Se, 33% Zn and 17% Ga, and the highest one's 87% S and 12% Ga."]}, "run_times": {"this_property": ["r²SCAN DFPT Γ-point phonons, permittivity and Born charges with their ground state (7 atoms, 96 k-points, further k-points of its own for the field's response): 79 s on 16 vCPUs (Intel Xeon)."]}}